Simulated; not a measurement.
{"formula": "Cm(CO3)2", "space_group": "Cc", "property": "refractive index and optical absorption", "method": {"name": "r²SCAN by independent particles, moved to HSE06's gap, without excitons, local fields, phonons or spin–orbit coupling", "program": "dft"}, "notes": ["Coordinates of k are in the reciprocal axes of the conventional cell.", "The remaining notes are on the crystal's structure and ground state.", "Nearly all the compounds of Cm from which the hull is built are copies of like elements' compounds, so a missing competing phase is likelier than usual.", "A partly filled 5f shell has several states in r²SCAN, and a calculation can end in one that is up to 0.1 eV per atom above the lowest, with another gap and another ranking of the magnetic orders. An order of the 5f electrons can distort a crystal far more here than it really does: in our tests it strained a cubic one by 3.5%.", "The ground state's moments on curium are the spins alone, without the orbital moments that spin–orbit coupling brings. The real moments on curium, and their order, may be quite different, or they may vanish.", "r²SCAN puts the filled 5f levels of curium too high and the empty ones too low, so the real gap may be much wider than r²SCAN's, as it was by 1.5 to 2 eV in our tests of three dioxides.", "r²SCAN can choose the wrong magnetic order, or give one to a crystal that really has none."], "caution": "Some of these results are doubtful; see the notes after them.", "values": {"refractive_index_at_589_nm": null, "onset_of_direct_absorption_at_1_per_μm_eV": null}, "structure": {"cell": {"a": 6.679, "b": 11.489, "c": 6.284, "beta": 118.8}, "sites": [["Cm", "4a", 0, 0.1396, 0], ["C", "4a", 0.0851, 0.4238, 0.9101], ["C", "4a", 0.1301, 0.1485, 0.5253], ["O", "4a", 0.0317, 0.0588, 0.3886], ["O", "4a", 0.1602, 0.1586, 0.7364], ["O", "4a", 0.1676, 0.4745, 0.4397], ["O", "4a", 0.1844, 0.3428, 0.0629], ["O", "4a", 0.1925, 0.2275, 0.4232], ["O", "4a", 0.3965, 0.0944, 0.2202]], "relaxed_in": "r²SCAN", "starting_structure": "a guess, made by putting other elements into another crystal's structure, with its cell estimated from like compounds, by learned potentials and a fit to DFT's volumes"}, "ground_state": {"method": "r²SCAN", "program": "dft", "energy_above_hull_meV_per_atom": 2, "magnetic_order": "ferromagnetic"}, "notes_on_the_results": {"notes": ["The unshifted direct gap is under 0.15 eV. The dipoles grow as one over that gap, and a shift doesn't shrink them, so the absorption near the edge can be far too high. So none of the figures in these notes is given as a value.", "Optical spectrum by independent particles, in the DFT code with r²SCAN, without excitons, local fields, phonons or spin–orbit coupling. Every transition is moved up by 0.75 eV, which makes the least direct gap 0.84 eV, as in HSE06. The band gap in HSE06 is 0.81 eV, and without phonons nothing is absorbed between the two.", "The transition across r²SCAN's least direct gap, at a point near k = (0.07, 0, 0.11), is weak: its Kane energy 2|p|²/m is 0.05 eV, as a mean over polarisations. No transition at that point up to 3.0 eV higher has a mean Kane energy of 1 eV. But absorption is strong just above that gap, from transitions at other k-points, so this one doesn't describe the edge, which is given no Kane energy.", "Averaged over polarisations, absorption reaches 1 per μm (10⁴ cm⁻¹) at 0.84 eV, which is 0.03 eV above the band gap of 0.81 eV, and 10 per μm at 0.89 eV. At 589 nm (2.10 eV) it is 33 per μm.", "Up to 8 eV, the mean ε₂, smoothed by 0.1 eV, has peaks of 22 at 1.1 eV, 4.7 at 2.0 eV and 0.52 at 5.5 eV.", "With the ions held, the mean permittivity is 9.61 in the static limit, for a long-wave index of 3.10 and a birefringence of 0.575. At 589 nm the mean refractive index is 1.66 (1.86 at 49° from a, 1.62 along b and 1.50 at 20° from c), with a birefringence of 0.364. That photon's energy lies above the direct gap, so the index there is the real part of a complex one, and can change fast with the wavelength. The mean index doesn't rise from 656 nm to 486, where it is 1.85 and 0.92, so it has no Abbe number.", "Sunlight (AM1.5G) offers 53.7 mA/cm² above the band gap of 0.81 eV, of which a film 500 nm thick on a mirror, with no reflection at its front, absorbs 52.4. With only the radiative loss of a perfect absorber with that gap, the film's efficiency would be 25.5%.", "The shift exceeds the gap that it corrects, so the strength of the absorption near the edge is uncertain. In a magnet one shift for all transitions is crude, and those within an ion's own shell, which colour many such crystals, are missing. Local fields, which are strong in a molecule or a molecular ion, would lower the index most along its bonds, and can halve the birefringence. With Cm, spin–orbit coupling could lower the edge by anything from almost nothing to about 1.2 eV, and no value from this spectrum is corrected for that. If p, d or f levels of Cm form a band edge, spin–orbit coupling mixes them, which can brighten a weak or forbidden transition, though not one that parity forbids. r²SCAN misplaces the f levels of Cm, so the transitions from or to them are unreliable.", "The remaining notes are on the crystal's structure and ground state.", "The crystal's relaxation began in space group I-42d with 18 atoms in the primitive cell, and didn't keep that symmetry."], "on_the_method": {"known_error": "Our tests don't cover a spectrum that fails its checks."}}, "run_times": {"this_property": ["HSE06 single point with band energies, 5 runs (18 atoms, 36 k-points, spin-polarised): from 3.4 min (bands at 10 k-points) to 6.7 min (bands at 17 k-points) on 16 vCPUs, summing to 24 min.", "PBEsol+U single point, 2 runs (18 atoms, 20 k-points, spin-polarised): 20 to 24 s each on 4 vCPUs (Intel Xeon).", "PBEsol+U search for the lowest filling of the orbitals (18 atoms, 20 k-points, spin-polarised, light settings): 15 s on 4 vCPUs (Intel Xeon).", "r²SCAN single point with independent-particle optics, 2 runs (18 atoms, 192 k-points, spin-polarised): 81 s (1 k-point for the optics, 45 empty bands) and 17 min (73 empty bands, k·p interpolation between the k-points) on 16 vCPUs (Intel Xeon).", "Together these used 11 vCPU-hours."]}}